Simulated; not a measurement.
{"formula": "BaI2", "space_group": "P-62m", "property": "refractive index and optical absorption", "method": {"name": "r²SCAN+rVV10 by independent particles, moved to HSE06's gap, without excitons, local fields, phonons or spin–orbit coupling", "program": "dft", "known_error": "In our tests on 54 crystals with direct gaps over 1.2 eV, it missed the refractive index measured below the gap by 3% on average, while Abbe numbers were about a quarter too high, and absorption near the edge was often only half the measured."}, "notes": ["If p, d or f levels of I form a band edge, spin–orbit coupling mixes them, which can brighten a weak or forbidden transition, though not one that parity forbids, and can shrink the spread between polarisations.", "The onsets share the error of HSE06's gap. In our tests on 150 semiconductors to which it gave 1 to 4 eV, HSE06 missed the measured gap by 0.3 eV on average, and was up to about 1 eV too narrow in ionic ones.", "The remaining notes are on the crystal's structure and ground state.", "The gap of a halide in r²SCAN+rVV10 is typically 25 to 35% too narrow, by our tests.", "With spin–orbit coupling a gap in r²SCAN+rVV10 is usually too narrow, so it needn't be nearer the real one than the gap without."], "caution": "Some of these results are doubtful; see the notes after them.", "values": {"refractive_index_at_long_wavelengths": 2.05, "electronic_permittivity": 4.22, "refractive_index_at_589_nm": 2.12, "refractive_index_at_589_nm_by_polarisation": {"across c": 2.13, "along c": 2.1}, "birefringence_at_long_wavelengths": 0.026, "birefringence_at_589_nm": 0.03, "abbe_number": 22, "onset_of_direct_absorption_at_1_per_μm_eV": 4.66, "onset_above_band_gap_eV": 0.78, "onset_of_direct_absorption_at_10_per_μm_eV": 5.14, "direct_absorption_at_589_nm_per_μm": 0, "efficiency_of_an_ideal_solar_cell_0.5_μm_thick_by_direct_absorption_percent": 0.0}, "structure": {"cell": {"a": 9.151, "c": 5.142}, "sites": [["Ba", "1a", 0, 0, 0], ["Ba", "2d", "1/3", "2/3", 0.5], ["I", "3f", 0.4072, 0, 0], ["I", "3g", 0.7431, 0, 0.5]], "relaxed_in": "r²SCAN+rVV10", "starting_structure": "a calculated one from the Materials Project"}, "ground_state": {"method": "r²SCAN+rVV10", "program": "dft", "energy_above_hull_meV_per_atom": 0, "magnetic_order": "none"}, "notes_on_the_results": {"notes": ["Every transition is moved up by 0.53 eV, which makes the least direct gap 3.88 eV, as in HSE06. That is also its band gap.", "The transition across r²SCAN+rVV10's least direct gap, at Γ, is weak: its Kane energy 2|p|²/m is 0.28 eV, as a mean over polarisations (0.36 across c and 0.12 along c). That is summed over the 3 transitions within about 0.03 eV of the lowest. The first transition at that point whose mean Kane energy is 1 eV or more lies 1.04 eV higher.", "Direct absorption that is under 1 per μm, but can still matter in a thick piece, begins at the least direct gap of 3.88 eV.", "Some polarisation reaches 1 per μm at 4.59 eV, and at 4.87 eV all of them do, a spread of 0.28 eV. By axis, it is first reached at 4.59 eV across c and 4.87 eV along c.", "Up to 11 eV, the mean ε₂, smoothed, has a peak of 10 at 6.1 eV.", "Spin–orbit coupling, which is left out, narrows the least direct gap by 0.38 eV, and may move the onsets by as much."]}, "run_times": {"this_property": ["HSE06 single point with band energies (9 atoms, 16 k-points, bands at 2 k-points): 18 s on 16 vCPUs (AMD EPYC).", "r²SCAN+rVV10 single point with independent-particle optics, 2 runs (9 atoms, 54 k-points): 41 s (1 k-point for the optics, 40 empty bands) and 12 min (78 empty bands) on 4 vCPUs (AMD EPYC).", "Together these used 56 vCPU-minutes."]}}